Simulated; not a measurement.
{"formula": "BiMn3(BO3)4", "space_group": "C2", "property": "lattice thermal conductivity", "of": {"temperature_K": 300}, "method": {"name": "the phonons' Boltzmann equation with three-phonon, four-phonon and isotope scattering but none by spins, and wave-like tunnelling between branches, on forces from r²SCAN+U", "program": "The DFT code, phono3py 4.13 and FourPhonon 1.3, with our own scripts for the force constants", "known_error": "In our test of r²SCAN near 300 K on 44 crystals that are bonded in three dimensions, it lay typically 13% above single crystals' measured values and 50% above polycrystals', and one in ten was off by a factor of 2. None of those was a metal or a magnet, or held hydrogen."}, "notes": ["The crystal is taken as perfectly ordered, and any mixing of its elements on one kind of site, as in a solid solution, would usually lower the conductivity, and greatly if their masses differ widely.", "The conductivity is a mean over directions, for the perfect lattice as it is at 0 K, whether or not that survives to this temperature.", "The force constants were fitted to the forces in 70 randomly displaced supercells, with Born charges found by perturbation theory with PBEsol+U, on the crystal as relaxed in that, with a U of 3.9 eV on Mn.", "The strongest bonds set the cubic forces' share, which says little of a loosely held atom.", "The carriers' medians are weighted by the heat that each mode carries, and that of the free path needn't be the product of the other two. These medians follow whichever modes still carry the heat, so more scattering can raise them.", "Branches are counted from the lowest at each wavevector.", "The phonons' mesh has 350 wavevectors, and a listed mode's share of the heat is that of all its equivalent wavevectors together. The modes nearest Γ also stand for the longer waves that the mesh misses, so their shares, and those of the lowest frequencies, depend on the mesh.", "Tunnelling between branches is in the conductivity, and is left out of the shares of the heat and of the medians.", "An element's sites are numbered in the order in which the structure lists them.", "The heat capacity and the diffusivity too are the vibrations' alone.", "Wavevectors q are in the reciprocal axes of the conventional cell.", "The vibrations are calculated without spin–orbit coupling, which can shift them with such heavy atoms.", "The remaining notes are on the crystal's structure and ground state.", "In our tests on oxides, the gap in r²SCAN with a U missed measured ones by 0.5 eV on average, and was about as often too wide as too narrow.", "r²SCAN+U can choose the wrong magnetic order, or give one to a crystal that really has none.", "With a U, an order of the d orbitals can distort a crystal far more than it really does."], "caution": "The crystal's structure or ground state is in some doubt; see the notes after the results.", "structure": {"cell": {"a": 7.41, "b": 9.269, "c": 6.497, "beta": 113.15}, "sites": [["Bi", "2a", 0, 0, 0], ["Mn", "2a", 0, 0.4293, 0], ["Mn", "4c", 0.2195, 0.7622, 0.541], ["B", "2b", 0, 0.043, 0.5], ["B", "2b", 0, 0.4779, 0.5], ["B", "4c", 0.2174, 0.7169, 0.0546], ["O", "2b", 0, 0.6291, 0.5], ["O", "2b", 0, 0.8941, 0.5], ["O", "4c", 0.0871, 0.4104, 0.3761], ["O", "4c", 0.092, 0.1101, 0.381], ["O", "4c", 0.161, 0.7973, 0.195], ["O", "4c", 0.1959, 0.2787, 0.0762], ["O", "4c", 0.2, 0.5683, 0.038]], "relaxed_in": "r²SCAN+U (U = 1.7 eV on Mn)", "starting_structure": "a calculated one from the Alexandria database"}, "values": {"conductivity_W_per_m_K": 4.2, "conductivity_by_axis_W_per_m_K": {"a": 4.7, "b": 5.2, "c": 3.0}, "principal_conductivities_W_per_m_K": [2.7, 4.7, 5.2], "isotopically_pure_conductivity_W_per_m_K": 4.2, "conductivity_in_100_nm_grains_W_per_m_K": 3.3, "conductivity_by_axis_within_one_100_nm_grain_W_per_m_K": {"a": 3.7, "b": 4.3, "c": 2.2}, "frequency_below_which_heat_is_carried_in_100_nm_grains_cm-1": {"50%": 100, "90%": 347}, "percent_of_heat_by_the_lowest_three_branches_in_100_nm_grains": 46, "lattice_thermal_diffusivity_mm2_per_s": 1.6, "isochoric_heat_capacity_MJ_per_m3_K": 2.58, "heat_carriers": {"median_free_path_nm": 12, "median_speed_km_per_s": 2.6, "median_lifetime_ps": 6.8, "percent_of_heat_capacity_that_carries_half_the_heat": 1.6}, "frequency_below_which_heat_is_carried_cm-1": {"50%": 69, "90%": 295}, "percent_of_heat_by_frequency_cm-1": {"0 to 50": 32, "50 to 100": 29, "100 to 150": 14, "150 to 200": 6, "200 to 250": 5, "250 to 300": 4, "300 to 350": 2, "350 to 400": 2, "400 to 450": 3, "over 450": 3}, "percent_of_heat_by_branch": {"1": 22, "2": 22, "3": 13, "4": 5, "5": 6, "6": 4, "7 to 60": 28}, "modes_that_carry_the_most_heat": [{"branch": 2, "at": "q = (0, 0, 1/7)", "equivalent_wavevectors": 2, "frequency_cm-1": 26, "speed_km_per_s": 3.0, "lifetime_ps": 65, "percent_of_heat": 3.3}, {"branch": 3, "at": "q = (0, 1/5, 0)", "equivalent_wavevectors": 2, "frequency_cm-1": 56, "speed_km_per_s": 5.9, "lifetime_ps": 16, "percent_of_heat": 2.7}, {"branch": 3, "at": "q = (1/5, 0, 0)", "equivalent_wavevectors": 2, "frequency_cm-1": 60, "speed_km_per_s": 5.2, "lifetime_ps": 14, "percent_of_heat": 2.4}, {"branch": 1, "at": "q = (1/5, 0, 0)", "equivalent_wavevectors": 2, "frequency_cm-1": 30, "speed_km_per_s": 3.3, "lifetime_ps": 32, "percent_of_heat": 2.2}, {"branch": 2, "at": "q = (0, 1/5, 0)", "equivalent_wavevectors": 2, "frequency_cm-1": 29, "speed_km_per_s": 3.8, "lifetime_ps": 30, "percent_of_heat": 2.2}, {"branch": 1, "at": "q = (0, 1/5, 0)", "equivalent_wavevectors": 2, "frequency_cm-1": 18, "speed_km_per_s": 2.6, "lifetime_ps": 65, "percent_of_heat": 2.1}, {"branch": 1, "at": "q = (0, 0, 1/7)", "equivalent_wavevectors": 2, "frequency_cm-1": 21, "speed_km_per_s": 2.7, "lifetime_ps": 49, "percent_of_heat": 2.0}, {"branch": 1, "at": "q = (0, 1/5, 1/7)", "equivalent_wavevectors": 4, "frequency_cm-1": 37, "speed_km_per_s": 3.1, "lifetime_ps": 22, "percent_of_heat": 2.0}], "heat_capacity_weighted_anharmonic_linewidth_percent_of_frequency": 1.8, "cubic_forces_at_classical_thermal_displacements_percent_of_harmonic": 13, "four_phonon_percent_of_heat_carrying_phonons_scattering": 9, "tunnelling_percent_of_conductivity": 12}, "ground_state": {"method": "r²SCAN+U", "program": "dft", "energy_above_hull_meV_per_atom": 24, "magnetic_order": "ferrimagnetic", "kind_of_order_is_decided_in_this_method": false}, "notes_on_the_results": {"notes": ["The direction of the lowest principal value lies 2° from the normal to a and b.", "The forces are those of the ferrimagnetic state that was calculated, at 0 K. Its spins or orbitals then have less symmetry than the crystal, so the fit averages the force constants over their domains, and misses the harmonic forces by 1.1%. Heat that the spins carry is left out, and so is their scattering of phonons. That scattering would lower the lattice's part, above all where the spins are disordered. In our test at 300 K, MnF₂, MnO and MnTe, and NiO and Fe₂O₃ with a U, came out at 0.7 to 1.4 times their measured conductivities, but Cr₂O₃ at 3.4 times.", "The conductivity would be 9% higher without four-phonon scattering, and 1% lower in the relaxation-time approximation.", "Our own correction for the longest sound waves, which phono3py's mesh samples poorly, gives 13% of the conductivity.", "The grains' walls are taken to scatter every phonon. The conductivity in grains includes 0.52 W/(m K) of tunnelling, which was calculated again with the walls' scattering added to the modes' widths. The values by axis within one grain include tunnelling.", "Tunnelling isn't calculated again for the mean values without four-phonon scattering and with one isotope of each element, but is held at 0.51 W/(m K).", "By the fitted force constants, the lowest optical mode at Γ is 70 cm⁻¹, with 46% of its kinetic energy on Bi, 33% on O and 18% on Mn (12% on Mn2); and the lowest mode of the waves that double the cell, at q = (0, 0, 1/2), is 56 cm⁻¹, moving the atoms mostly along a, with 75% of its kinetic energy on Bi and 13% on O. A mode can be low because its atoms are heavy, so these shares needn't show which atom is held most loosely.", "A separate calculation of its harmonic spectrum, by frozen waves, found no imaginary mode at its own wavevectors.", "The remaining notes are on the crystal's structure and ground state.", "The crystal's relaxation began in space group R32 with 20 atoms in the primitive cell, and didn't keep that symmetry.", "The magnetic order is undecided, since most of the net moment is that of Mn spins, alone or in chains or layers, on which the other spins' couplings largely cancel, and no order was obtained that differs only in that these alternate.", "Against the structure on which the magnetic orders were first compared, the lowest one's relaxation strains the crystal by up to 6.3% and shifts atoms by up to 0.14 Å."]}, "run_times": {"this_property": ["Drawing of randomly displaced supercells: 5 s on 4 vCPUs (Intel Xeon).", "r²SCAN+U single point, 74 runs (spin-polarised): from 35 s (120 atoms, 6 k-points) to 3.8 min (120 atoms, 12 k-points) on 16 vCPUs, summing to 2.1 h.", "PBEsol+U single point, 4 runs (spin-polarised): from 18 s (40 atoms, 24 k-points) to 77 s (40 atoms, 100 k-points) on 16 vCPUs (AMD EPYC), summing to 2.4 min.", "PBEsol+U search for the lowest filling of the orbitals (40 atoms, 9 k-points, spin-polarised, light settings): 47 s on 4 vCPUs (AMD EPYC).", "PBEsol+U relaxation (40 atoms, 24 k-points, spin-polarised, 7 steps): 41 s on 16 vCPUs (AMD EPYC).", "PBEsol+U single point with band energies, 3 runs (20 atoms, 216 k-points, spin-polarised): from 26 s (bands at 15 k-points) to 62 s (bands at 199 k-points) on 16 vCPUs (AMD EPYC), summing to 2.1 min.", "PBEsol+U DFPT permittivity and Born charges with their ground state (20 atoms, 120 k-points, further k-points of its own for the field's response, spin-polarised): 75 s on 16 vCPUs (AMD EPYC).", "phono3py and FourPhonon, phonon Boltzmann transport with three-phonon scattering and randomly sampled four-phonon processes, after a fit of force constants to given forces (20 atoms, 350 three-phonon q-points): 12 min on 16 vCPUs (AMD EPYC).", "Together these used 39 vCPU-hours."]}}